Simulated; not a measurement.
{"formula": "UTeF", "space_group": "P-6m2", "property": "Bader charges", "method": {"name": "r²SCAN, with Bader's analysis of the density", "program": "our DFT code", "known_error": "In our tests on over 100 crystals, our DFT code's and VASP's mean charges of an element differed by 0.01 e in the median, and by about 0.3 e at most, in perchlorates, where our DFT code's match a calculation with all the electrons."}, "notes": ["A Bader charge is not an oxidation state: in a salt it's usually smaller, and in an alloy it also counts how the atoms share the space.", "Our own script averages the atoms' charges, and gives any maximum of the density on a bond between two like atoms of a non-metal or metalloid to those atoms.", "Electrons between the atoms, as in an electride, count as an atom's unless the density has a maximum there.", "The values leave out spin–orbit coupling.", "The remaining notes are on the crystal's structure and ground state.", "A partly filled 5f shell has several states in r²SCAN, and a calculation can end in one that is up to 0.1 eV per atom above the lowest, with another gap and another ranking of the magnetic orders. In our tests, r²SCAN's volumes for metals with moments on uranium ran from 4% too small to 7% too large.", "DFT can miss strong correlation in the 5f bands of uranium, so the real states at the Fermi level may be quite different.", "Without a U, r²SCAN can turn an insulating oxide or halide with moments into a metal.", "r²SCAN can give a metal moments that are too large, or that the real one lacks, and can choose the wrong order."], "caution": "The crystal's structure or ground state is in some doubt; see the notes after the results.", "values": {"mean_charges_e": {"U": 1.97, "Te": -1.13, "F": -0.84}, "mean_basin_volumes_Å3": {"U": 21.2, "Te": 37.0, "F": 12.0}}, "structure": {"cell": {"a": 4.287, "c": 4.412}, "sites": [["U", "1a", 0, 0, 0], ["Te", "1d", "1/3", "2/3", 0.5], ["F", "1e", "2/3", "1/3", 0]], "relaxed_in": "r²SCAN", "starting_structure": "a calculated one from the Alexandria database"}, "ground_state": {"method": "r²SCAN", "program": "our DFT code", "energy_above_hull_meV_per_atom": 0, "magnetic_order": "ferromagnetic", "kind_of_order_is_decided_in_this_method": false}, "notes_on_the_results": {"notes": ["The remaining notes are on the crystal's structure and ground state.", "The ground state's moments on uranium are the spins alone, without the orbital moments that spin–orbit coupling brings. The real moments on uranium, and their order, may be quite different, and in many such metals they vanish.", "A distortion to a lower symmetry strains the crystal by up to 0.3% and shifts atoms by up to 0.04 Å, which is averaged out in the structure that is given.", "Spin–orbit coupling takes the ground state's density of states at the Fermi level from 0.05 to 0.20 per eV per atom."]}, "run_times": {"this_property": ["Our DFT code, r²SCAN single point with Bader charges (12 atoms, 320 k-points, spin-polarised): 4.3 min on 16 vCPUs (Intel Xeon)."]}}